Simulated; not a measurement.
{"formula": "CsAuCl3", "space_group": "I4/mmm", "property": "the gap and the moments in a hybrid functional", "method": {"name": "a hybrid functional, starting from the crystal as relaxed in r²SCAN+rVV10", "program": "dft", "settings": {"hybrid": "B3LYP"}, "run_in": "B3LYP", "as_run": ["The DFT code calculated the crystal as relaxed in r²SCAN+rVV10, with no atom moved, in B3LYP, which has 20% exact exchange at every range, with parameters fitted to molecules."], "in_general": "Bands and any moments are made self-consistent in the hybrid from the ground state's magnetic order, with atoms held and without spin–orbit coupling. The less a crystal screens, the more exact exchange it needs. In our tests against 125 nonmagnetic solids' measured gaps, HSE06 was mostly nearer where PBE0 gave under 5 eV, which averaged 0.5 too wide. PBE0 was nearer above. Beyond 6.5 eV both fell short. The DFT code gives the levels and the moments, and our own scripts find the band edges among them."}, "notes": ["The DFT code calculated the crystal as relaxed in r²SCAN+rVV10, with no atom moved, in B3LYP, which has 20% exact exchange at every range, with parameters fitted to molecules."], "structure": {"cell": {"a": 7.342, "c": 10.799}, "sites": [["Cs", "4d", 0, 0.5, 0.25], ["Au", "2a", 0, 0, 0], ["Au", "2b", 0, 0, 0.5], ["Cl", "4e", 0, 0, 0.2143], ["Cl", "8h", 0.2744, 0.2744, 0]], "relaxed_in": "r²SCAN+rVV10", "starting_structure": "a measured one from the Crystallography Open Database"}, "values": {"band_gap_by_B3LYP_in_eV": 1.31}, "notes_on_the_results": {"notes": ["Band gap (B3LYP): 1.31 eV, indirect, from a point near k = (0.4, 0, 0) to the zone-boundary point k = (0.5, 0, 0.5). The least direct gap is 1.35 eV, at a point near k = (0.47, 0, 0). r²SCAN+rVV10's own gap is 0.55 eV, from a point near k = (0.4, 0, 0) to a point near k = (0.5, 0, 0), and its least direct gap is 0.60 eV. Here k is in the reciprocal axes of the conventional cell."]}, "run_times": {"this_calculation": ["B3LYP single point (10 atoms, 75 k-points): 18 s on 16 vCPUs (AMD EPYC).", "B3LYP single point with band energies (10 atoms, 75 k-points, bands at 3 k-points): 39 s on 16 vCPUs (AMD EPYC).", "Together these used 15 vCPU-minutes."]}}